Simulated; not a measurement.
{"formula": "NaCu4F8", "space_group": "C2/m", "property": "relaxed structure and formation energy", "method": {"name": "r²SCAN+U (U = 3 eV on Cu)", "program": "dft", "known_error": "On oxides, oxysalts and halides of mono- and divalent Cu in our tests, each left out of the fit of its elements' energies, it missed measured formation enthalpies by 0.02 eV per atom on average. Its competing phases and elements may have used any of our builds. Put on one zero, their energies agreed within 0.13 meV per atom in nine of ten, but about one magnetic run in fifty ended in another state."}, "notes": ["A learned potential took the relaxation's first steps, and DFT finished it. No distortion of lower symmetry was looked for, except any that an order of spins or orbitals brings, so the crystal may be unstable against one.", "The hull is built from a list of measured and predicted phases of these elements, in the same method. Most of those were relaxed by a learned potential and then loosely by DFT, which in a few left the potential's cell as it was.", "The energies of the metals with a U, and of O₂, F₂ and Cl₂, each have a shift that is fitted to measured formation enthalpies.", "The states at the Fermi level are averaged over about 0.1 eV.", "A label such as Cu1 counts that element's sites, in the structure's order.", "The formation energy is relative to bcc Na, Cu's fitted energy and F₂'s fitted energy.", "Our list of phases has no other structure of this formula, so none was compared.", "r²SCAN+U can choose the wrong magnetic order, or give one to a crystal that really has none."], "caution": "Some of these results are doubtful; see the notes after them.", "values": {"formation_energy_eV_per_atom": -1.879, "energy_above_hull_meV_per_atom": 108, "band_gap_eV": 0.0, "states_at_fermi_level_per_eV_per_atom": 0.95, "unenhanced_sommerfeld_coefficient_mJ_per_K2_per_mol_of_atoms": 2.24, "density_g_per_cm3": 3.92, "volume_Å3_per_atom": 14.0, "magnetic_order": "ferromagnetic", "kind_of_order_is_decided_in_this_method": false, "net_moment_μB_per_formula_unit": 3.0, "dimensions_of_bonding": 3, "is_polar": false, "nearest_neighbours_Å": {"Cu–F": 1.96, "Na–F": 2.34}, "neighbours": {"Na": "6 F (4 at 2.34 and 2 at 2.39 Å) [NaF₆ octahedron, angles 73 to 107°]", "Cu1": "6 F (2 at 1.96, 2 at 1.97 and 2 at 2.44 Å) [CuF₆ octahedron, uneven bonds, angles 81 to 101°]", "Cu2": "6 F at 1.96 to 2.41 Å [CuF₆ octahedron, uneven bonds, angles 82 to 106°]", "F1": "3 Cu (2 at 1.97 and 1 at 2.41 Å, the nearest two 97° apart) and 1 Na at 2.39 Å", "F2": "3 Cu (2 at 1.96 and 1 at 2.19 Å)", "F3": "3 Cu (1 at 1.96, 1 at 2.01 and 1 at 2.44 Å, the nearest two 98° apart) and 1 Na at 2.34 Å"}, "shortest_distances_of_other_pairs_Å": {"Na–Cu": 2.92, "Cu–Cu": 2.94}, "lowest_mixture_of_other_formulas": [{"formula": "CuF2", "space_group": "P2_1/c", "share_of_atoms": 0.577, "formation_energy_eV_per_atom": -1.878, "structure_is_from": "the Materials Project"}, {"formula": "NaCuF3", "space_group": "P-1", "share_of_atoms": 0.385, "formation_energy_eV_per_atom": -2.349, "structure_is_from": "the Materials Project"}, {"formula": "Cu", "share_of_atoms": 0.038}], "energy_above_that_mixture_meV_per_atom": 108}, "structure": {"cell": {"a": 10.816, "b": 5.92, "c": 7.396, "beta": 129.77}, "sites": [["Na", "2a", 0, 0, 0], ["Cu", "4h", 0, 0.2483, 0.5], ["Cu", "4i", 0.2737, 0, 0.0084], ["F", "4i", 0.0082, 0, 0.3309], ["F", "4i", 0.4818, 0, 0.654], ["F", "8j", 0.2193, 0.2349, 0.1437]], "relaxed_in": "r²SCAN+U (U = 3 eV on Cu)", "before_relaxation": {"source": "a calculated one from the Alexandria database", "space_group": "C2/m", "cell": {"a": 10.935, "b": 5.97, "c": 7.332, "beta": 125.73}, "sites": [["Na", "2a", 0, 0, 0], ["Cu", "4h", 0, 0.2498, 0.5], ["Cu", "4i", 0.2728, 0, 0.0083], ["F", "4i", 0.0058, 0, 0.3285], ["F", "4i", 0.4914, 0, 0.6672], ["F", "8j", 0.2109, 0.2353, 0.1365]]}}, "notes_on_the_results": {"notes": ["Through its 6 F, Na shares faces with 2 Cu, and corners with 12 Cu. Through its 6 F, Cu1 shares edges with 6 Cu, and corners with 4 Na. Through its 6 F, Cu2 shares a face with 1 Na, edges with 6 Cu, and corners with 2 Na.", "The lowest calculated mixture of competing phases rests on the fitted energy of Cu, with which that metal's compounds are usually off by 0.1 eV for each of its atoms, and seldom by over 0.3. Alloys and other metal-rich compounds of Cu are left out in r²SCAN+U, and one of them might lower the mixture.", "The magnetic order is undecided, since the lowest states are too close to rank with confidence.", "Occupations of the d shells' natural orbitals, out of 1 for each spin, with U = 3 eV on Cu: Cu1, majority 1.00 × 3, 0.99 × 2 and minority 1.00 × 3, 0.99, 0.38; Cu2, majority 1.00 × 3, 0.99 × 2 and minority 1.00 × 3, 0.99, 0.41.", "The electrons with a U may settle in several states, and this is the lowest that a search found in this cell.", "Any gap is under 0.05 eV. Its Fermi level lies less than 0.1 eV above a gap of about 2.2 eV, with 1 electron between them for every 13 atoms.", "The crystal comes out as a metal with its U, which suits insulators: a U favours moments, and an order of charges or orbitals that would open a gap can be missed."]}, "run_times": {"relaxation_and_ground_state": ["The learned potential PET-MAD, first guess at the structure, which DFT may not use (13 atoms): 10 s on 4 vCPUs (Intel Xeon).", "r²SCAN+U single point, 13 runs (13 atoms): from 15 s (36 k-points, spin-polarised, light settings) to 54 s (100 k-points, spin-polarised, light settings) on 4 vCPUs (Intel Xeon), summing to 7.6 min.", "r²SCAN+U single point, 31 runs (spin-polarised): from 9 s (13 atoms, 128 k-points, light settings) to 2.6 min (26 atoms, 288 k-points) on 16 vCPUs (Intel Xeon), summing to 19 min.", "r²SCAN+U search for the lowest filling of the orbitals, 2 runs (13 atoms, 16 k-points, spin-polarised, light settings): 31 s to 9.7 min each on 4 vCPUs (Intel Xeon).", "r²SCAN+U relaxation, 6 runs (spin-polarised): from 25 s (13 atoms, 245 k-points, 2 steps) to 2.3 min (26 atoms, 120 k-points, 6 steps) on 16 vCPUs (Intel Xeon), summing to 7.1 min.", "r²SCAN+U single point with band energies, 2 runs (13 atoms, 576 k-points, spin-polarised): 30 s (bands at 31 k-points) and 75 s (bands at 339 k-points) on 16 vCPUs (Intel Xeon).", "Together these used 8.5 vCPU-hours."]}}